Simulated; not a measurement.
{"formula": "CuSc2SeS3", "space_group": "R-3m", "property": "plasma frequency and Fermi velocity", "method": {"name": "r²SCAN", "program": "The DFT code and BoltzTraP2 26.3.1", "known_error": "In our tests on 28 metals, its plasma frequencies missed the measured ones by 13% in the median and were mostly too high, most of all in the magnets Fe and FeSn, at 1.7 and 2.6 times the measured."}, "notes": ["BoltzTraP2 interpolated the bands from 198 irreducible k-points. The sums over the Fermi surface are at 300 K, without spin–orbit coupling. The plasma frequency is Drude's, unscreened. All electrons are taken to have one mean free path λ, which isn't calculated. Correlations that make electrons heavier are left out."], "values": {"plasma_frequency_eV": 2.64, "rms_fermi_velocity_1e5_m_per_s": 3.61, "resistivity_times_mean_free_path_1e-16_ohm_m2": 27.0, "lowest_plasma_frequency_eV": 2.54, "highest_plasma_frequency_eV": 2.69, "resistivity_times_mean_free_path_along_best_axis_1e-16_ohm_m2": 26.1, "resistivity_times_mean_free_path_along_worst_axis_1e-16_ohm_m2": 29.0}, "structure": {"cell": {"a": 7.403, "c": 18.293}, "sites": [["Cu", "6c", 0, 0, 0.3865], ["Sc", "3a", 0, 0, 0], ["Sc", "9d", 0.5, 0, 0.5], ["Se", "6c", 0, 0, 0.2541], ["S", "18h", 0.1607, 0.8393, 0.0856]], "relaxed_in": "r²SCAN", "starting_structure": "a calculated one from the Alexandria database"}, "ground_state": {"method": "r²SCAN", "program": "dft", "energy_above_hull_meV_per_atom": 86, "magnetic_order": "none"}, "notes_on_the_results": {"notes": ["The plasma frequency is 2.69 eV in the ab plane and 2.54 along c, with a root mean square of 2.64. On their own k-mesh, these sums have 0.42 states per eV and atom at the Fermi level.", "The resistivity times λ is 26.1 × 10⁻¹⁶ Ω m² in the ab plane and 29.0 along c, with a harmonic mean of 27.0."]}, "run_times": {"this_property": ["r²SCAN single point with band energies, 5 runs (14 atoms, 196 k-points): from 12 s (bands at 85 k-points) to 27 s (bands at 320 k-points) on 16 vCPUs, summing to 1.7 min.", "BoltzTraP2, band interpolation and Boltzmann transport, 3 runs (14 atoms, 6 bands): from 3 s (40 irreducible k-points) to 3 s (198 irreducible k-points) on 4 vCPUs (Intel Xeon), summing to 9 s.", "Together these used 27 vCPU-minutes."]}}